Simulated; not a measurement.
{"formula": "CrON", "space_group": "C2/m", "property": "infrared spectrum", "method": {"name": "r²SCAN, from the harmonic vibrations at Γ and the Born charges, with those charges from Berry phases, and with the electronic permittivity in PBEsol+U (U = 2.8 eV on Cr)", "program": "dft", "known_error": "In our tests of r²SCAN on 200 measured infrared and Raman lines of 41 crystals, half of the frequencies were within 1.6% and nine in ten within 7%, soft ones worst, but no intensity was compared with a measurement; none of those tests was on a magnet."}, "notes": ["By symmetry, the optical modes are 6Ag + 3Bg, seen in Raman spectra alone; and 2Au + 4Bu, seen in infrared spectra alone.", "Only a few kinds of bond are examined in naming a mode's motion, so it may also stretch others.", "The magnetic order has less symmetry than the atoms, and the modes are averaged over its domains, so any splitting that it causes is left out.", "The lines are at their harmonic, transverse frequencies. Stability away from Γ wasn't calculated. Intensities are areas, averaged over directions and for a mole of the formula as it's written. A relative one has the largest as 100, and is null where symmetry forbids the line. Brackets give the direction of the field that is absorbed. Only the main shares of the kinetic energy are given.", "The remaining notes are on the crystal's structure and ground state.", "r²SCAN can choose the wrong magnetic order, or give one to a crystal that really has none."], "caution": "Some of these results are doubtful; see the notes after them.", "structure": {"cell": {"a": 6.5, "b": 2.97, "c": 5.249, "beta": 83.42}, "sites": [["Cr", "4i", 0.1792, 0, 0.2602], ["O", "4i", 0.1339, 0, 0.6339], ["N", "4i", -0.0942, 0.5, -0.0389]], "relaxed_in": "r²SCAN", "starting_structure": "a calculated one from the Alexandria database"}, "values": {"infrared_active_lines": 6, "strongest_line_cm-1": 468, "its_intensity_km_per_mol": 706, "total_intensity_km_per_mol": 1884, "highest_polar_longitudinal_frequency_cm-1": 644, "lines": [{"frequency_cm-1": 239, "symmetry": "Bg", "relative_intensity": null, "raman_active": true, "kinetic_energy": "Cr 87%"}, {"frequency_cm-1": 309, "symmetry": "Ag", "relative_intensity": null, "raman_active": true, "kinetic_energy": "Cr 97%"}, {"frequency_cm-1": 406, "symmetry": "Bg", "relative_intensity": null, "raman_active": true, "kinetic_energy": "O 90%", "motion": "stretches Cr–O"}, {"frequency_cm-1": 422, "symmetry": "Au (∥ b)", "relative_intensity": 6, "raman_active": false, "kinetic_energy": "O 74%, N 21%", "motion": "stretches Cr–O"}, {"frequency_cm-1": 427, "symmetry": "Ag", "relative_intensity": null, "raman_active": true, "kinetic_energy": "Cr 98%"}, {"frequency_cm-1": 456, "symmetry": "Bu (⊥ b)", "relative_intensity": 50, "raman_active": false, "kinetic_energy": "O 79%", "motion": "stretches Cr–O"}, {"frequency_cm-1": 468, "symmetry": "Au (∥ b)", "relative_intensity": 100, "raman_active": false, "kinetic_energy": "N 62%, Cr 31%", "motion": "shifts N₂ groups"}, {"frequency_cm-1": 533, "symmetry": "Bu (⊥ b)", "relative_intensity": 62, "raman_active": false, "kinetic_energy": "N 45%, Cr 32%, O 22%", "motion": "stretches Cr–N and Cr–O"}, {"frequency_cm-1": 573, "symmetry": "Ag", "relative_intensity": null, "raman_active": true, "kinetic_energy": "O 95%", "motion": "stretches Cr–O"}, {"frequency_cm-1": 588, "symmetry": "Bu (⊥ b)", "relative_intensity": 48, "raman_active": false, "kinetic_energy": "N 45%, Cr 29%, O 26%"}, {"frequency_cm-1": 597, "symmetry": "Ag", "relative_intensity": null, "raman_active": true, "kinetic_energy": "O 97%", "motion": "stretches Cr–O"}, {"frequency_cm-1": 617, "symmetry": "Bu (⊥ b)", "relative_intensity": 1, "raman_active": false, "kinetic_energy": "N 65%, O 34%", "motion": "shifts N₂ groups"}, {"frequency_cm-1": 662, "symmetry": "Bg", "relative_intensity": null, "raman_active": true, "kinetic_energy": "N 95%", "motion": "turns N₂ groups"}, {"frequency_cm-1": 674, "symmetry": "Ag", "relative_intensity": null, "raman_active": true, "kinetic_energy": "N 98%", "motion": "turns N₂ groups"}, {"frequency_cm-1": 1150, "symmetry": "Ag", "relative_intensity": null, "raman_active": true, "kinetic_energy": "N 100%", "motion": "stretches N–N"}]}, "ground_state": {"method": "r²SCAN", "program": "dft", "energy_above_hull_meV_per_atom": 411, "magnetic_order": "antiferromagnetic"}, "notes_on_the_results": {"notes": ["HSE06 gave no electronic permittivity. The response to a field didn't converge with the k-points of our usual mesh, and no finer one was run. So PBEsol stood in for HSE06, with a U of 2.8 eV on Cr. In our tests PBEsol+U's value was 8 to 34% above HSE06's in seven magnets, and 81% in one with a narrow gap, so it doesn't compare well with another crystal's in HSE06.", "The Born charges, as means over directions and each element's atoms, are 3.29 for Cr, −2.11 for O and −1.18 for N. A line's dipole needn't follow from the mean Born charges, since their principal values run from 2.59 to 3.76 for Cr, from −2.50 to −1.59 for O and from −2.17 to −0.28 for N.", "The remaining notes are on the crystal's structure and ground state.", "Another structure of this formula, one from Alexandria in space group I4/mmm, lies 108 meV per atom below the crystal.", "Without a U, the gap in r²SCAN of a compound with moments on an open d shell can be several times too narrow."]}, "run_times": {"this_property": ["r²SCAN finite-difference Γ-point phonons with their ground state (12 atoms, 396 k-points, spin-polarised): 4.2 min on 16 vCPUs (AMD EPYC).", "r²SCAN single point with Berry-phase polarisation, 19 runs (12 atoms, 539 k-points, spin-polarised): 17 to 61 s each on 16 vCPUs, summing to 11 min.", "HSE06 single point (12 atoms, 84 k-points, spin-polarised): 32 s on 16 vCPUs (Intel Xeon).", "HSE06 DFPT permittivity and Born charges with their ground state (12 atoms, 84 k-points, spin-polarised): 30 min on 16 vCPUs (AMD EPYC).", "PBEsol+U single point, 7 runs (12 atoms, spin-polarised): from 5 s (60 k-points, light settings) to 16 s (96 k-points) on 4 vCPUs (AMD EPYC), summing to 79 s.", "PBEsol+U single point (12 atoms, 396 k-points, spin-polarised): 8 s on 16 vCPUs (AMD EPYC).", "PBEsol+U search for the lowest filling of the orbitals, 2 runs (12 atoms, 36 k-points, spin-polarised, light settings): 3 to 23 s each on 4 vCPUs (AMD EPYC).", "PBEsol+U single point with band energies, 3 runs (12 atoms, 396 k-points, spin-polarised): from 9 s (bands at 45 k-points) to 26 s (bands at 645 k-points) on 16 vCPUs (AMD EPYC), summing to 48 s.", "PBEsol+U DFPT permittivity and Born charges with their ground state (12 atoms, 396 k-points, 720-point k-mesh for the density and further k-points of its own for the field's response, spin-polarised): 3.1 min on 16 vCPUs (AMD EPYC).", "Together these used 13 vCPU-hours."]}}